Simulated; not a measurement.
{"formula": "Tl3MgIn3Br8", "space_group": "R-3m", "property": "electric field gradients and quadrupole couplings", "method": {"name": "r²SCAN+rVV10", "program": "dft", "known_error": "In our tests on 74 crystals, 83 quadrupole couplings of various elements lay typically 10% from the measured ones, and within 25% four times in five, though small ones can be far off."}, "notes": ["The gradients are for atoms at rest. Vzz is the tensor's principal value of largest size. A coupling is the size of eQVzz/h, for the isotope's tabulated quadrupole moment Q (Stone, IAEA, INDC(NDS)-0833, 2021). A site's number counts its element's sites in the structure's order.", "Spin–orbit coupling is left out, which can move the gradients at and beside Tl and In. In our tests it moved some heavy elements' by next to nothing, and Bi's in Bi₂Se₃ by over half.", "We haven't compared a gradient at Tl with measurement, so the known error doesn't cover it.", "The remaining notes are on the crystal's structure and ground state.", "Without spin–orbit coupling, the gap in r²SCAN+rVV10 of a halide of Tl or Pb is typically about 10% too narrow.", "With spin–orbit coupling a gap in r²SCAN+rVV10 is usually too narrow, so it needn't be nearer the real one than the gap without."], "structure": {"cell": {"a": 9.197, "c": 22.575}, "sites": [["Tl", "9d", 0.5, 0, 0.5], ["Mg", "3a", 0, 0, 0], ["In", "9e", 0.5, 0, 0], ["Br", "6c", 0, 0, 0.2509], ["Br", "18h", 0.1396, 0.8604, 0.0692]], "relaxed_in": "r²SCAN+rVV10", "starting_structure": "a calculated one from the Alexandria database"}, "values": {"sites": {"Tl": {"Vzz_1e21_V_per_m2": 7.32, "asymmetry": 0.41}, "Mg": {"Vzz_1e21_V_per_m2": 0.019, "asymmetry": 0.0, "isotope": "25Mg", "quadrupole_coupling_size_MHz": 0.091, "highest_NQR_line_MHz": 0.027}, "In": {"Vzz_1e21_V_per_m2": 2.8, "asymmetry": 0.36, "isotope": "115In", "quadrupole_coupling_size_MHz": 52.4, "highest_NQR_line_MHz": 8.63}, "Br1": {"Vzz_1e21_V_per_m2": 0.078, "asymmetry": 0.0, "Vzz_axis": "along c", "isotope": "79Br", "quadrupole_coupling_size_MHz": 0.582, "highest_NQR_line_MHz": 0.291}, "Br2": {"Vzz_1e21_V_per_m2": 3.81, "asymmetry": 0.02, "Vzz_axis": "towards a neighbouring Mg", "isotope": "79Br", "quadrupole_coupling_size_MHz": 28.4, "highest_NQR_line_MHz": 14.2}}}, "ground_state": {"method": "r²SCAN+rVV10", "program": "dft", "energy_above_hull_meV_per_atom": 73, "magnetic_order": "none"}, "notes_on_the_results": {"notes": ["By Löwdin's projections, Br1's p orbital along the axis of Vzz holds 1.78 electrons, and the two across it 1.78 each on average; Br2's p orbital along the axis of Vzz holds 1.86 electrons, and the two across it 1.81 each on average. These counts move charge from anions to cations, so they compare only between sites with like neighbours, and to about 0.03 electron. In our tests an imbalance of under 0.2 electron followed the gradient poorly."]}, "run_times": {"this_property": ["r²SCAN+rVV10 single point with electric field gradients (15 atoms, 4×4×4 k-mesh): 41 s on 4 vCPUs (Intel Xeon).", "r²SCAN+rVV10 single point (15 atoms, 4×4×4 k-mesh): 51 s on 4 vCPUs (Intel Xeon).", "Together these used 6.1 vCPU-minutes."]}}